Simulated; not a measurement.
{"formula": "BaMnO3", "space_group": "P6_3/mmc", "property": "magnetocrystalline anisotropy and orbital moments", "method": {"name": "r²SCAN with spin–orbit coupling, in the projected form, by second variation", "program": "dft", "known_error": "On insulators with first-row d³ or high-spin d⁵ ions in our tests, it missed the measured anisotropy by up to 0.35 meV per magnetic atom. On eight of those in the DFT code, second variation missed by up to 0.13 meV, which was half of that crystal's measured value, and gave the wrong sign for one with a tiny anisotropy. r²SCAN has no unique form for spins that can tilt. On 60 random magnets with small cells, in the DFT code but with older PAW data and coarser k-meshes, the spin–orbit part in its multicollinear form, which we trust less, differed from the projected form's by a median of 21%, and had the other sign for 6. In the projected form, second variation came within 10% of self-consistent runs for 56 of the 58 of those that had both."}, "notes": ["Spin–orbit coupling is added to the collinear state by second variation. In r²SCAN the spin moments within atomic spheres are Mn ±2.43 μB. This calculation leaves out the U, so its moments and gap differ from the ground state's. Without spin–orbit coupling, and on a rough k-mesh, the gap is about 2.3 eV.", "The anisotropy is for 0 K, and includes the dipolar energy. We haven't tested the orbital moments against measurements.", "The remaining notes are on the crystal's structure and ground state.", "In our tests on oxides, the gap in r²SCAN with a U missed measured ones by 0.5 eV on average, and was about as often too wide as too narrow.", "r²SCAN+U can choose the wrong magnetic order, or give one to a crystal that really has none."], "caution": "Some of these results are doubtful; see the notes after them.", "structure": {"cell": {"a": 5.647, "c": 9.227}, "sites": [["Ba", "2a", 0, 0, 0], ["Ba", "2c", "1/3", "2/3", 0.25], ["Mn", "4f", "1/3", "2/3", 0.6124], ["O", "6g", 0.5, 0, 0], ["O", "6h", 0.8118, 0.6236, 0.25]], "relaxed_in": "r²SCAN+U (U = 1.7 eV on Mn)", "starting_structure": "a calculated one from the Materials Project"}, "values": {"anisotropy_constant_MJ_per_m3": -0.16, "anisotropy_energy_meV_per_magnetic_atom": -0.065, "easy_plane_at_right_angles_to": "c", "direction_is_clear_of_the_known_error": false, "orbital_moments_μB": {"spins along c": {"Mn": -0.011}, "spins along a": {"Mn": -0.013}}}, "ground_state": {"method": "r²SCAN+U", "program": "dft", "energy_above_hull_meV_per_atom": 10, "magnetic_order": "antiferromagnetic"}, "notes_on_the_results": {"notes": ["In the calculated order, spins are opposed in all of the Mn–Mn pairs at 2.54 Å. The real crystal's pattern can be another.", "The spins come out lying in the plane at right angles to c. Along c they cost 0.065 meV per magnetic atom more, so K = −0.163 MJ/m³, to within about 0.001 from the k-points and their smearing. In our tests on insulators semilocal functionals have missed by as much as this K, so which direction is easiest is in some doubt.", "In meV per magnetic atom, the energy along a less that along c is made of −0.0342 from spin–orbit coupling in second variation and −0.0307 from the dipolar fields between the atoms (without a sample's shape). Half the change in each element's spin–orbit energy is Ba +0.0016, Mn −0.0359, O +0.0000. That splits what two elements cause together equally between them, and would add up to the first part if second order were exact.", "Orbital moments are means over a site's atoms, projected on orthogonalised (Löwdin) atomic orbitals, in second variation, and positive where parallel to the atom's spin.", "The dipolar part is summed over the spin density of the run without spin–orbit coupling. It leaves out each atom's field on itself, taking an atom to be all the points that lie nearest to it. With touching spheres as the atoms, it would be −0.0331 meV per magnetic atom, in place of −0.0307.", "In its projected form, r²SCAN sees the spin density only along the direction that is being tested, so a tilt of the spins away from that direction has no exchange field.", "The finest k-mesh has 384 points, with a smearing of 0.05 eV. The directions are compared by their free energies at that smearing. The PAW data and the cutoff, of 594 eV, are the defaults of the DFT code.", "The remaining notes are on the crystal's structure and ground state.", "The crystal lies 10 meV per atom above another structure of this formula, a measured one (COD 4002228) in space group P6_3/mmc too but with its atoms arranged differently."]}, "run_times": {"this_property": ["r²SCAN single point (20 atoms, 48 k-points, spin-polarised): 34 s on 4 vCPUs (Intel Xeon).", "NumPy and SciPy, dipolar sum over the spin density: 23 s on 4 vCPUs (Intel Xeon).", "r²SCAN single point with force-theorem magnetic anisotropy, continued from the converged state (20 atoms, 48 k-points, 384-point k-mesh for the non-self-consistent bands, spin-polarised): 4.2 min on 4 vCPUs (Intel Xeon).", "Together these used 21 vCPU-minutes."]}}